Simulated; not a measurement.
{"formula": "Ti4Ru3Pt", "space_group": "Pmmm", "property": "optical response and colour of a metal", "method": {"name": "r²SCAN", "program": "dft", "known_error": "In our tests on 21 metals, its reflectance near 633 nm missed the measured one by 4 percentage points in the median, but by 19 to 28 in copper, TiN and AuAl₂, and in an earlier test by 38 in VN."}, "notes": ["The spectrum is that of independent particles, without local fields or spin–orbit coupling. The free electrons' damping isn't calculated, but taken as 0.1 eV. The transitions between bands are smeared by 0.1 eV, and their lifetimes, which would smooth peaks and dips, are left out.", "A reflectance is a flat surface's at normal incidence, and the colour is that of its mirror reflection in daylight. They and ε are means over polarisations. The film is free-standing and has that mean ε, and the sunlight is AM1.5G. The sphere is far smaller than the wavelength, and a value for a range is a mean over photon energy.", "The lowest plasmon is taken as the first energy at which ε₁ rises through zero with an ε₂ under 2, or under 5 if that zero is sharp. The strongest peak of energy loss can lie far higher. Over 8 eV ε₁ often grazes zero, so the plasmon can be many eV wide, and another zero could have counted. Its energy hasn't been tested against measurement."], "structure": {"cell": {"a": 3.129, "b": 4.347, "c": 8.643}, "sites": [["Ti", "1a", 0, 0, 0], ["Ti", "1c", 0, 0, 0.5], ["Ti", "2r", 0, 0.5, 0.2423], ["Ru", "1f", 0.5, 0.5, 0], ["Ru", "2s", 0.5, 0, 0.2515], ["Pt", "1h", 0.5, 0.5, 0.5]], "relaxed_in": "r²SCAN", "starting_structure": "a calculated one from the Alexandria database"}, "values": {"unscreened_plasma_energy_of_free_electrons_eV": 3.95, "least_unscreened_plasma_energy_over_polarisations_eV": 3.14, "polarisation_of_plasmon_and_onset": "along a", "lowest_plasmon_eV": 11.14, "interband_onset_eV": null, "reflectance_percent": {"450 nm": 58, "550 nm": 54, "633 nm": 54, "650 nm": 53}, "permittivity_at_633_nm": {"ε1": 14, "ε2": 26}, "interband_ε2": {"0.5 eV": 65, "0.75 eV": 36, "1 eV": 26, "1.25 eV": 22, "1.5 eV": 23, "2 eV": 26, "3 eV": 28, "5 eV": 13}, "colour_CIELAB": {"L*": 78, "a*": 1, "b*": -4, "C*": 4}, "sunlight_absorbed_by_an_opaque_piece_percent": 44, "daylight_through_a_10_nm_film_percent": 15, "width_of_hyperbolic_range_eV": 0.0, "absorption_of_a_small_sphere_in_water_um2_per_um3": {"400 to 700 nm": 7.6, "700 to 1350 nm": 4.5}, "mean_interband_ε2_from_800_to_2500_nm": 31}, "ground_state": {"method": "r²SCAN", "program": "dft", "energy_above_hull_meV_per_atom": 67, "magnetic_order": "none"}, "notes_on_the_results": {"notes": ["The free electrons' plasma energy is 3.95 eV (4.5 along a, 4.1 along b and 3.1 along c). The plasmon is given for light polarised along a, where the crystal conducts best. That polarisation's ε₁ first rises through zero at 1.06 eV, but with an ε₂ of 25 that is too damped to count as a plasmon. The lowest zero that is sharp, or has little loss, is the plasmon at 11.14 eV.", "Up to 8 eV, the mean ε₂ of the transitions between bands has a local peak of 32 at 2.8 eV. For light polarised along a, the ε₂ of the transitions between bands is already over 1 at 0.3 eV, the lowest energy that is looked at, so no onset is given. A clear window, in which it stays under 1 just above the plasmon, is looked for only where the plasmon lies under 5 eV.", "The absorption of a small sphere of it in water has no strong, clear peak between 0.5 and 5 eV, but rises to 36 μm² per μm³ by 5 eV. The sphere's plasmon needs ε₁ near −3.5 and a small ε₂.", "From 2.92 eV to 3.42 eV, ε₁ is negative for one polarisation and positive for another, and that is the widest of several such stretches. But to count as hyperbolic it has to be larger in size than ε₂ in both, and no such range is 0.05 eV wide. Within that stretch it comes nearest at 3.01 eV, where ε is 1.8 + 29i along a, −1.3 + 26i along b and −1.8 + 29i along c."]}, "run_times": {"this_property": ["r²SCAN single point with independent-particle optics (8 atoms, 512 k-points, 137 bands, k·p interpolation between the k-points): 2.0 min on 4 vCPUs (AMD EPYC)."]}}